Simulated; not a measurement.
{"series": "Hyperfine couplings: added H atoms in amorphous In–Ga–Zn oxides with Ga:Zn = 2:1", "what_changes": "In's share of the cations, and the rate of cooling where the members' names differ in it", "about": "These values are gathered from the members' own records, and the series may have further members that aren't given here. A pair of members is compared in the methods that have both. The methods disagree on it if two put it in opposite orders, each by more than any stated margin, and it's otherwise too close to tell if one is within that margin. Signs are counted likewise. A percentage is null where the mean size is within the margin. Agreement between methods doesn't show that they're right.", "quantities": [{"quantity": "the mean over a film of the standard deviation of the whole ESR pattern at charge 0 (with a neutral H atom or a hole on O), in mT", "methods_and_checks": ["Plane-wave PAW DFT in VASP 6.6.1, with the potentials In_d, Ga_d_GW, Zn, O and H, at 450 eV, in a periodic amorphous cell of about 72 metal atoms, made self-consistent at the one k-point (¼, ¼, ¼). Each run begins with a rough one in PBEsol, which in a charged cell gives a BRMIX warning, as it starts from neutral atoms. Every run is a single point at a structure that r²SCAN relaxed in our DFT code, in a cell that a learned potential had quenched. A defect's structure is a minimum from a search about one site. It needn't be the lowest there, nor its charge the stable one. The cell has one defect for about 100 O, and a uniform background cancels any charge. Its O are matched to the perfect film's by the least movement, which also names any vacant site, and a distance from the defect is from the nearest of that site and its H. r²SCAN and LAK are meta-GGAs, and HSE06 is a screened hybrid. A hyperfine coupling, as ESR or ENDOR sees it, is between the cell's one unpaired electron and a nucleus, with the atoms at rest, scalar relativity and no spin–orbit coupling. It has an isotropic (Fermi contact) part and a dipolar one, and its principal values include both. The core's polarisation is included for O, and left out for the metals. The nuclear g-factors are 5.586 for ¹H, −0.758 for ¹⁷O, 1.231 for ¹¹⁵In, 1.344 for ⁶⁹Ga and 0.350 for ⁶⁷Zn, from PySCF's table. An atom's spin is that within its own sphere, so the atoms' spins add up to less than one, and H's small sphere holds only about 37% of a neutral H atom's. The spread is the share of the atoms over which the spin lies, by the participation ratio of their spins' sizes. The pattern's standard deviation is that in field of all the ESR lines together, resolved splittings included, from the couplings of all the cell's In, Ga and H, taken as those isotopes, over all directions, at a g of 2 and in a much greater field. It isn't one line's width, and where one nucleus gives most of it, ESR may see separate lines. In, Ga and Zn count as bonded to O within 2.65, 2.35 and 2.5 Å, and to H within 2.45, 2.2 and 2.25, and H to O within 1.3. Such a form is almost never the stable one, and many sites have none. Of about 2,100, 99% lay over the mean of the two neighbouring charges in HSE06, and a neutral H atom by 1.7 to 3.2 eV. In eight small radicals in r²SCAN, each element's largest principal values were on average within 3% of those of PySCF with all electrons. In another, whose spin lies in a p orbital of O, r²SCAN's isotropic part there was 50% too large, and HSE06's 4%. At a Zn with spin in its d shell, the core's term that is left out can exceed the isotropic coupling. In six defects' cells in r²SCAN, four k-points moved the largest isotropic coupling by at most 3%, though in three the gap closed, so a larger cell, which wasn't tried, might not hold the electron so. LAK's and HSE06's values are at r²SCAN's structure, and would differ at their own. No second code has repeated a film. Against the largest principal values at ten nuclei, of interstitial Zn in ZnSe, H in CaF₂, muonium in MgO and the radicals ZnH, GaO and InO, HSE06's median miss was 5%, with eight within 30%, which passes our bars of 15% and three quarters. r²SCAN's was 5%, and LAK's 6%. But the only Ga and In among them, in GaO and InO, were 46 and 68% too small in HSE06, 30 and 44% in r²SCAN, and 10 and 12% in LAK. We found no measured coupling of a vacancy, or in a film. Sites with no such form, which can be most of them, give no value. Two sites that lead to one form count once, and a quantity is over those that have it in all its methods. The methods share their atoms, so they can agree on a difference that is only the sample's scatter."], "members": [{"member": "In:Ga:Zn = 0:2:1, cooled at 10 K/ps", "note": "Over 4 values, with a standard error of about 2.3. In 1, the form relaxes to another structure in HSE06.", "r²SCAN": 14.7, "LAK": 14.5, "HSE06": 16.2}, {"member": "In:Ga:Zn = 1:2:1, cooled at 10 K/ps", "note": "Over 9 values, with a standard error of about 1.2. In 1, the form relaxes to another structure in HSE06, and ionises. In 3, the form relaxes to another structure in HSE06.", "r²SCAN": 19.6, "LAK": 19.6, "HSE06": 20.3}], "agreement": {"margin": 3.2, "all methods": {"on_each_member's_sign": {"agree": 2, "disagree": 0}, "on_each_pair's_order": {"agree": 1, "disagree": 0}}, "LAK against r²SCAN": {"on_each_member's_sign": {"agree": 2, "disagree": 0}, "on_each_pair's_order": {"agree": 1, "disagree": 0}, "mean_difference": -0.1, "mean_absolute_difference_as_percent_of_the_mean_size": 0.6, "mean_absolute_difference_in_changes_between_members_as_percent_of_their_mean_size": 4.1}, "HSE06 against r²SCAN": {"on_each_member's_sign": {"agree": 2, "disagree": 0}, "on_each_pair's_order": {"agree": 1, "disagree": 0}, "mean_difference": 1.1, "mean_absolute_difference_as_percent_of_the_mean_size": 6.4, "mean_absolute_difference_in_changes_between_members_as_percent_of_their_mean_size": 16.3}}}, {"quantity": "the mean over a film of ¹H's isotropic coupling at an H that isn't a hydroxyl's at charge 0 (with a neutral H atom or a hole on O), in MHz", "methods_and_checks": ["Plane-wave PAW DFT in VASP 6.6.1, with the potentials In_d, Ga_d_GW, Zn, O and H, at 450 eV, in a periodic amorphous cell of about 72 metal atoms, made self-consistent at the one k-point (¼, ¼, ¼). Each run begins with a rough one in PBEsol, which in a charged cell gives a BRMIX warning, as it starts from neutral atoms. Every run is a single point at a structure that r²SCAN relaxed in our DFT code, in a cell that a learned potential had quenched. A defect's structure is a minimum from a search about one site. It needn't be the lowest there, nor its charge the stable one. The cell has one defect for about 100 O, and a uniform background cancels any charge. Its O are matched to the perfect film's by the least movement, which also names any vacant site, and a distance from the defect is from the nearest of that site and its H. r²SCAN and LAK are meta-GGAs, and HSE06 is a screened hybrid. A hyperfine coupling, as ESR or ENDOR sees it, is between the cell's one unpaired electron and a nucleus, with the atoms at rest, scalar relativity and no spin–orbit coupling. It has an isotropic (Fermi contact) part and a dipolar one, and its principal values include both. The core's polarisation is included for O, and left out for the metals. The nuclear g-factors are 5.586 for ¹H, −0.758 for ¹⁷O, 1.231 for ¹¹⁵In, 1.344 for ⁶⁹Ga and 0.350 for ⁶⁷Zn, from PySCF's table. An atom's spin is that within its own sphere, so the atoms' spins add up to less than one, and H's small sphere holds only about 37% of a neutral H atom's. The spread is the share of the atoms over which the spin lies, by the participation ratio of their spins' sizes. The pattern's standard deviation is that in field of all the ESR lines together, resolved splittings included, from the couplings of all the cell's In, Ga and H, taken as those isotopes, over all directions, at a g of 2 and in a much greater field. It isn't one line's width, and where one nucleus gives most of it, ESR may see separate lines. In, Ga and Zn count as bonded to O within 2.65, 2.35 and 2.5 Å, and to H within 2.45, 2.2 and 2.25, and H to O within 1.3. Such a form is almost never the stable one, and many sites have none. Of about 2,100, 99% lay over the mean of the two neighbouring charges in HSE06, and a neutral H atom by 1.7 to 3.2 eV. In eight small radicals in r²SCAN, each element's largest principal values were on average within 3% of those of PySCF with all electrons. In another, whose spin lies in a p orbital of O, r²SCAN's isotropic part there was 50% too large, and HSE06's 4%. At a Zn with spin in its d shell, the core's term that is left out can exceed the isotropic coupling. In six defects' cells in r²SCAN, four k-points moved the largest isotropic coupling by at most 3%, though in three the gap closed, so a larger cell, which wasn't tried, might not hold the electron so. LAK's and HSE06's values are at r²SCAN's structure, and would differ at their own. No second code has repeated a film. Against the largest principal values at ten nuclei, of interstitial Zn in ZnSe, H in CaF₂, muonium in MgO and the radicals ZnH, GaO and InO, HSE06's median miss was 5%, with eight within 30%, which passes our bars of 15% and three quarters. r²SCAN's was 5%, and LAK's 6%. But the only Ga and In among them, in GaO and InO, were 46 and 68% too small in HSE06, 30 and 44% in r²SCAN, and 10 and 12% in LAK. We found no measured coupling of a vacancy, or in a film. Sites with no such form, which can be most of them, give no value. Two sites that lead to one form count once, and a quantity is over those that have it in all its methods. The methods share their atoms, so they can agree on a difference that is only the sample's scatter."], "members": [{"member": "In:Ga:Zn = 0:2:1, cooled at 10 K/ps", "note": "Over 4 values, with a standard error of about 125. In 1, the form relaxes to another structure in HSE06.", "r²SCAN": 811.0, "LAK": 799.0, "HSE06": 891.0}, {"member": "In:Ga:Zn = 1:2:1, cooled at 10 K/ps", "note": "Over 9 values, with a standard error of about 46. In 1, the form relaxes to another structure in HSE06, and ionises. In 3, the form relaxes to another structure in HSE06.", "r²SCAN": 1025.0, "LAK": 1019.0, "HSE06": 1072.0}], "agreement": {"margin": 177.0, "all methods": {"on_each_member's_sign": {"agree": 2, "disagree": 0}, "on_each_pair's_order": {"agree": 1, "disagree": 0}}, "LAK against r²SCAN": {"on_each_member's_sign": {"agree": 2, "disagree": 0}, "on_each_pair's_order": {"agree": 1, "disagree": 0}, "mean_difference": -9.0, "mean_absolute_difference_as_percent_of_the_mean_size": 1.0, "mean_absolute_difference_in_changes_between_members_as_percent_of_their_mean_size": 2.8}, "HSE06 against r²SCAN": {"on_each_member's_sign": {"agree": 2, "disagree": 0}, "on_each_pair's_order": {"agree": 1, "disagree": 0}, "mean_difference": 63.5, "mean_absolute_difference_as_percent_of_the_mean_size": 6.9, "mean_absolute_difference_in_changes_between_members_as_percent_of_their_mean_size": 15.4}}}, {"quantity": "the mean over a film of ⁶⁷Zn's isotropic coupling at the metal with the most spin at charge 0 (with a neutral H atom or a hole on O), in MHz", "methods_and_checks": ["Plane-wave PAW DFT in VASP 6.6.1, with the potentials In_d, Ga_d_GW, Zn, O and H, at 450 eV, in a periodic amorphous cell of about 72 metal atoms, made self-consistent at the one k-point (¼, ¼, ¼). Each run begins with a rough one in PBEsol, which in a charged cell gives a BRMIX warning, as it starts from neutral atoms. Every run is a single point at a structure that r²SCAN relaxed in our DFT code, in a cell that a learned potential had quenched. A defect's structure is a minimum from a search about one site. It needn't be the lowest there, nor its charge the stable one. The cell has one defect for about 100 O, and a uniform background cancels any charge. Its O are matched to the perfect film's by the least movement, which also names any vacant site, and a distance from the defect is from the nearest of that site and its H. r²SCAN and LAK are meta-GGAs, and HSE06 is a screened hybrid. A hyperfine coupling, as ESR or ENDOR sees it, is between the cell's one unpaired electron and a nucleus, with the atoms at rest, scalar relativity and no spin–orbit coupling. It has an isotropic (Fermi contact) part and a dipolar one, and its principal values include both. The core's polarisation is included for O, and left out for the metals. The nuclear g-factors are 5.586 for ¹H, −0.758 for ¹⁷O, 1.231 for ¹¹⁵In, 1.344 for ⁶⁹Ga and 0.350 for ⁶⁷Zn, from PySCF's table. An atom's spin is that within its own sphere, so the atoms' spins add up to less than one, and H's small sphere holds only about 37% of a neutral H atom's. The spread is the share of the atoms over which the spin lies, by the participation ratio of their spins' sizes. The pattern's standard deviation is that in field of all the ESR lines together, resolved splittings included, from the couplings of all the cell's In, Ga and H, taken as those isotopes, over all directions, at a g of 2 and in a much greater field. It isn't one line's width, and where one nucleus gives most of it, ESR may see separate lines. In, Ga and Zn count as bonded to O within 2.65, 2.35 and 2.5 Å, and to H within 2.45, 2.2 and 2.25, and H to O within 1.3. Such a form is almost never the stable one, and many sites have none. Of about 2,100, 99% lay over the mean of the two neighbouring charges in HSE06, and a neutral H atom by 1.7 to 3.2 eV. In eight small radicals in r²SCAN, each element's largest principal values were on average within 3% of those of PySCF with all electrons. In another, whose spin lies in a p orbital of O, r²SCAN's isotropic part there was 50% too large, and HSE06's 4%. At a Zn with spin in its d shell, the core's term that is left out can exceed the isotropic coupling. In six defects' cells in r²SCAN, four k-points moved the largest isotropic coupling by at most 3%, though in three the gap closed, so a larger cell, which wasn't tried, might not hold the electron so. LAK's and HSE06's values are at r²SCAN's structure, and would differ at their own. No second code has repeated a film. Against the largest principal values at ten nuclei, of interstitial Zn in ZnSe, H in CaF₂, muonium in MgO and the radicals ZnH, GaO and InO, HSE06's median miss was 5%, with eight within 30%, which passes our bars of 15% and three quarters. r²SCAN's was 5%, and LAK's 6%. But the only Ga and In among them, in GaO and InO, were 46 and 68% too small in HSE06, 30 and 44% in r²SCAN, and 10 and 12% in LAK. We found no measured coupling of a vacancy, or in a film. Sites with no such form, which can be most of them, give no value. Two sites that lead to one form count once, and a quantity is over those that have it in all its methods. The methods share their atoms, so they can agree on a difference that is only the sample's scatter."], "members": [{"member": "In:Ga:Zn = 0:2:1, cooled at 10 K/ps", "note": "Over 4 values, with a standard error of about 10. In 1, the form relaxes to another structure in HSE06.", "r²SCAN": -58.0, "LAK": -60.0, "HSE06": -60.0}, {"member": "In:Ga:Zn = 1:2:1, cooled at 10 K/ps", "note": "Over 7 values, with a standard error of about 10. In 1, the form relaxes to another structure in HSE06, and ionises. In 3, the form relaxes to another structure in HSE06.", "r²SCAN": -27.0, "LAK": -30.0, "HSE06": -20.0}], "agreement": {"margin": 14.0, "all methods": {"on_each_member's_sign": {"agree": 2, "disagree": 0}, "on_each_pair's_order": {"agree": 1, "disagree": 0}}, "LAK against r²SCAN": {"on_each_member's_sign": {"agree": 2, "disagree": 0}, "on_each_pair's_order": {"agree": 1, "disagree": 0}, "mean_difference": -2.5, "mean_absolute_difference_as_percent_of_the_mean_size": 5.9, "mean_absolute_difference_in_changes_between_members_as_percent_of_their_mean_size": 3.2}, "HSE06 against r²SCAN": {"on_each_member's_sign": {"agree": 2, "disagree": 0}, "on_each_pair's_order": {"agree": 1, "disagree": 0}, "mean_difference": 2.5, "mean_absolute_difference_as_percent_of_the_mean_size": 10.6, "mean_absolute_difference_in_changes_between_members_as_percent_of_their_mean_size": 29.0}}}]}